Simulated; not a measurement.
{"formula": "MgZn2F6", "space_group": "P4_2/mnm", "property": "band gap under pressure", "method": {"name": "r²SCAN, from cells of slightly less and more volume with the shape and atoms relaxed, at 0 K", "program": "dft", "known_error": "In our tests of r²SCAN on nine mostly stiff crystals without moments, the gap's dE/d ln V was on average 1.0 eV from the measured one and its dE/dP 7 meV per GPa, though a soft crystal's error per GPa can be many times that."}, "notes": ["The remaining notes are on the crystal's structure and ground state.", "The gap of a halide in r²SCAN is typically 25 to 35% too narrow, by our tests."], "values": {"gap_slope_with_pressure_meV_per_GPa": 23.8, "gap_slope_with_log_volume_eV": -2.67, "least_direct_gap_slope_with_log_volume_eV": -1.97, "hydrostatic_bulk_modulus_GPa": 112}, "structure": {"cell": {"a": 4.677, "c": 9.3}, "sites": [["Mg", "2a", 0, 0, 0], ["Zn", "4e", 0, 0, 0.3336], ["F", "4f", 0.2996, 0.2996, 0], ["F", "8j", 0.3046, 0.3046, 0.3365]], "relaxed_in": "r²SCAN", "starting_structure": "a calculated one from the Alexandria database"}, "ground_state": {"method": "r²SCAN", "program": "dft", "energy_above_hull_meV_per_atom": 2, "band_gap_eV": 5.18, "magnetic_order": "none"}, "notes_on_the_results": {"notes": ["With 2% less and more volume (steps of 0.02 in ln V), and the shape and atoms relaxed, the pressure changes by +2.35 and −2.13 GPa, which is a bulk modulus of 112 GPa. Each 1% of volume changes a by 0.39% and c by 0.22%.", "The r²SCAN gap changes by +54 meV when squeezed and by −53 meV when stretched, so dE/d ln V is −2.67 eV and dE/dP is 23.8 meV per GPa.", "The least direct gap changes by +41 meV when squeezed and by −38 meV when stretched, so its dE/d ln V is −1.97 eV and its dE/dP is 17.6 meV per GPa."]}, "run_times": {"this_property": ["r²SCAN relaxation in a fixed cell, 5 runs (18 atoms, 192 k-points): from 8 s (2 steps) to 13 s (3 steps) on 16 vCPUs (AMD EPYC), summing to 56 s.", "r²SCAN single point with band energies, 3 runs (18 atoms, 75 k-points, bands at 32 k-points): 13 to 18 s each on 4 vCPUs (AMD EPYC), summing to 49 s.", "Together these used 18 vCPU-minutes."]}}